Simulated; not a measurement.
{"formula": "Cs4Hf3Se14", "space_group": "C2/c", "property": "Bader charges", "method": {"name": "r²SCAN+rVV10, with Bader's analysis of the density", "program": "our DFT code", "known_error": "In our tests on over 100 crystals, our DFT code's and VASP's mean charges of an element differed by 0.01 e in the median, and by about 0.3 e at most, in perchlorates, where our DFT code's match a calculation with all the electrons."}, "notes": ["Sites are numbered by element in the order of the structure's list, and are given only where an element's atoms differ by 0.05 e or more.", "A Bader charge is not an oxidation state: in a salt it's usually smaller, and in an alloy it also counts how the atoms share the space.", "Our own script averages the atoms' charges, and gives any maximum of the density on a bond between two like atoms of a non-metal or metalloid to those atoms.", "The values leave out spin–orbit coupling.", "The remaining notes are on the crystal's structure and ground state.", "The gap in r²SCAN+rVV10 is typically 20 to 30% too narrow, by our tests."], "structure": {"cell": {"a": 22.547, "b": 8.845, "c": 14.328, "beta": 111.35}, "sites": [["Cs", "8f", 0.0615, 0.249, 0.1536], ["Cs", "8f", 0.2036, 0.322, 0.6098], ["Hf", "4e", 0, 0.7424, 0.25], ["Hf", "8f", 0.1677, 0.2528, 0.9145], ["Se", "8f", 0.0404, 0.3373, 0.6013], ["Se", "8f", 0.0634, 0.0919, 0.922], ["Se", "8f", 0.0804, 0.4816, 0.8692], ["Se", "8f", 0.1018, 0.1452, 0.7179], ["Se", "8f", 0.1472, 0.0501, 0.3962], ["Se", "8f", 0.1759, 0.4834, 0.3362], ["Se", "8f", 0.2184, 0.7177, 0.6041]], "relaxed_in": "r²SCAN+rVV10", "starting_structure": "a measured one from the Crystallography Open Database"}, "values": {"mean_charges_e": {"Cs": 0.81, "Hf": 2.02, "Se": -0.66}, "charges_of_unlike_sites_e": {"Se1": -0.61, "Se2": -0.55, "Se3": -0.62, "Se4": -0.55, "Se5": -0.6, "Se6": -0.6, "Se7": -1.13}, "mean_basin_volumes_Å3": {"Cs": 38.1, "Hf": 13.2, "Se": 33.5}}, "ground_state": {"method": "r²SCAN+rVV10", "program": "our DFT code", "energy_above_hull_meV_per_atom": 0, "magnetic_order": "none"}, "run_times": {"this_property": ["Our DFT code, r²SCAN+rVV10 single point with Bader charges (42 atoms, 36 k-points): 1.9 min on 16 vCPUs (Intel Xeon)."]}}